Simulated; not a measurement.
{"formula": "KNaTeO3·3H2O", "space_group": "P31c", "property": "surface energy and band edges", "of": {"face": "(1 0 -1 0)", "termination": "2 O, with H at 0.12 Å beneath it as cut"}, "method": {"name": "r²SCAN on a slab, with HSE06 for the band edges that are marked so", "program": "dft", "known_error": "In our tests on ten faces, ionisation energies were on average 0.4 eV off in HSE06 and 0.8 in r²SCAN, and up to 1.1 and 1.7 too low (MgO), and seven faces' affinities 0.3 and 0.4 eV off on average, and up to 0.9 and 1.2; the surface energy is untested."}, "notes": ["The band edges are the crystal's own, and leave out the face's states in the gap.", "The cut breaks 10.4 K–O (2.84 to 3.01 Å), 6.9 H–O (0.98 Å) and 6.9 Na–O (2.37 to 2.48 Å) bonds per nm², for the two new faces together.", "The slab is bare and stoichiometric. A learned potential (PET-OMat) chose its cut and starting positions, from which r²SCAN relaxed it, with its middle held. A reconstruction may have been missed.", "The values leave out spin–orbit coupling.", "The remaining notes are on the crystal's structure and ground state.", "The gap in r²SCAN is typically 20 to 30% too narrow, by our tests."], "caution": "Some of these results are doubtful; see the notes after them.", "structure": {"cell": {"a": 6.518, "c": 8.863}, "sites": [["K", "2b", "1/3", "2/3", 0], ["Na", "2b", "1/3", "2/3", 0.4283], ["H", "6c", 0.0232, 0.4319, 0.707], ["H", "6c", 0.0565, 0.6829, 0.6971], ["Te", "2a", 0, 0, 0.4694], ["O", "6c", 0.0049, 0.5491, 0.2648], ["O", "6c", 0.0937, 0.2888, 0.5657]], "relaxed_in": "r²SCAN", "starting_structure": "a measured one from the Crystallography Open Database", "slab": {"atoms": 90, "thickness_A": 16.9, "surface_cell": {"a": 6.52, "b": 8.86, "gamma": 90.0}}}, "values": {"surface_energy_J_per_m2": 0.34, "ionisation_energy_eV": 5.26, "electron_affinity_eV": 0.7, "ionisation_energy_hse06_eV": 5.85, "electron_affinity_hse06_eV": 0.39, "gap_at_face_eV": 4.43, "filled_surface_states_above_valence_top_eV": 0.13, "tensile_surface_stress_averaged_over_directions_N_per_m": 0.4, "outer_atoms_move_out_from_slab_middle_A": {"O": 0.03}}, "ground_state": {"method": "r²SCAN", "program": "dft", "energy_above_hull_meV_per_atom": 0, "magnetic_order": "none"}, "notes_on_the_results": {"notes": ["Relaxing forms new H–O bonds of 0.97 Å in place of severed ones.", "It moves H atoms by up to 2.6 Å, so the values are of a face that has rearranged, and may no longer end as it was cut.", "Another cut of this face gives 0.28 J/m²."]}, "run_times": {"this_property": ["The learned potential PET-OMat, first guess at the structure, which DFT may not use (30 atoms): 12 s on 4 vCPUs (Intel Xeon).", "The learned potential PET-OMat, screening and relaxations of candidate slabs, 6 runs: from 3.4 min (at most 128 atoms, 1 face) to 21 min (at most 128 atoms, 11 faces) on 16 vCPUs, summing to 42 min.", "r²SCAN relaxation in a fixed cell, 6 runs (cell with vacuum): from 19 s (60 atoms, 6 k-points, 8 steps) to 3.6 min (180 atoms, 4 k-points, 15 steps) on 16 vCPUs, summing to 6.4 min.", "r²SCAN single point, 11 runs (cell with vacuum): from 13 s (60 atoms, 12 k-points) to 1.9 min (180 atoms, 6 k-points) on 16 vCPUs, summing to 8.3 min.", "r²SCAN single point, 7 runs: from 17 s (30 atoms, 48 k-points) to 49 s (30 atoms, 60 k-points) on 4 vCPUs (Intel Xeon), summing to 4.2 min.", "r²SCAN single point with band energies, 3 runs (cell with vacuum): from 73 s (90 atoms, 12 k-points, bands at 20 k-points) to 96 s (180 atoms, 6 k-points, bands at 14 k-points) on 16 vCPUs, summing to 4.2 min.", "r²SCAN single point with band energies, 2 runs (30 atoms, bands at 1 k-point): 14 s (3×3×3 k-mesh) and 14 s (24 k-points) on 4 vCPUs (Intel Xeon).", "HSE06 single point with band energies (30 atoms, 3×3×3 k-mesh, bands at 2 k-points): 48 s on 16 vCPUs (Intel Xeon).", "HSE06 single point, 3 runs (4 k-points, cell with vacuum): from 24 s (60 atoms) to 4.0 min (120 atoms) on 16 vCPUs, summing to 5.5 min.", "Together these used 18 vCPU-hours.", "These runs were for 6 cuts of its faces together."]}}